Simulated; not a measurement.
{"formula": "KCaAlH6", "space_group": "P312", "property": "refractive index and optical absorption", "method": {"name": "r²SCAN by independent particles, moved to HSE06's gap, without excitons, local fields, phonons or spin–orbit coupling", "program": "dft", "known_error": "In our tests on 54 crystals with direct gaps over 1.2 eV, it missed the refractive index measured below the gap by 3% on average, while Abbe numbers were about a quarter too high, and absorption near the edge was often only half the measured."}, "notes": ["The onsets share the error of HSE06's gap. In our tests on 150 semiconductors to which it gave 1 to 4 eV, HSE06 missed the measured gap by 0.3 eV on average, and was up to about 1 eV too narrow in ionic ones.", "The remaining notes are on the crystal's structure and ground state.", "The gap in r²SCAN is typically 20 to 30% too narrow, by our tests."], "values": {"refractive_index_at_long_wavelengths": 1.66, "electronic_permittivity": 2.76, "refractive_index_at_589_nm": 1.7, "refractive_index_at_589_nm_by_polarisation": {"across c": 1.72, "along c": 1.68}, "birefringence_at_long_wavelengths": 0.041, "birefringence_at_589_nm": 0.039, "abbe_number": 22, "onset_of_direct_absorption_at_1_per_μm_eV": 4.0, "onset_above_band_gap_eV": 0.49, "onset_of_direct_absorption_at_10_per_μm_eV": 5.09, "direct_absorption_at_589_nm_per_μm": 0, "efficiency_of_an_ideal_solar_cell_0.5_μm_thick_by_direct_absorption_percent": 0.3}, "structure": {"cell": {"a": 5.407, "c": 5.453}, "sites": [["K", "1a", 0, 0, 0], ["Ca", "1d", "1/3", "2/3", 0.5], ["Al", "1f", "2/3", "1/3", 0.5], ["H", "6l", 0.4105, 0.0602, 0.6865]], "relaxed_in": "r²SCAN", "starting_structure": "a calculated one from the Alexandria database"}, "ground_state": {"method": "r²SCAN", "program": "dft", "energy_above_hull_meV_per_atom": 70, "magnetic_order": "none"}, "notes_on_the_results": {"notes": ["Every transition is moved up by 0.64 eV, which makes the least direct gap 3.56 eV, as in HSE06. The band gap in HSE06 is 3.51 eV, and without phonons nothing is absorbed between the two.", "The transition across r²SCAN's least direct gap, at Γ, is weak: its Kane energy 2|p|²/m is 0.07 eV, as a mean over polarisations (0.10 across c and 0.00 along c). That is summed over the 2 transitions within about 0.03 eV of the lowest. The first transition at that point whose mean Kane energy is 1 eV or more lies 1.93 eV higher.", "Direct absorption that is under 1 per μm, but can still matter in a thick piece, begins at the least direct gap of 3.56 eV.", "Some polarisation reaches 1 per μm at 3.83 eV, and at 4.43 eV all of them do, a spread of 0.60 eV. By axis, it is first reached at 4.43 eV across c and 3.83 eV along c.", "Up to 11 eV, the mean ε₂, smoothed by 0.1 eV, has peaks of 2.6 at 6.2 eV, 4.7 at 7.2 eV, 3.5 at 8.6 eV and 2.8 at 10.2 eV."]}, "run_times": {"this_property": ["HSE06 single point with band energies (9 atoms, 81 k-points, bands at 4 k-points): 5 s on 16 vCPUs (AMD EPYC).", "r²SCAN single point with independent-particle optics (9 atoms, 5×5×5 k-mesh, 49 bands, k·p interpolation between the k-points): 32 s on 4 vCPUs (Intel Xeon).", "r²SCAN single point with independent-particle optics (9 atoms, 5×5×5 k-mesh, 1 k-point for the optics, 21 empty bands): 22 s on 4 vCPUs (Intel Xeon).", "Together these used 4.9 vCPU-minutes."]}}